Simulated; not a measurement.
{"title": "A matched pair for the selective deposition of Mo: MoOCl₄, with Hacac as the inhibitor, on TiN(100) and on SiO₂", "precursor": "MoOCl₄ [tetrachlorooxomolybdenum]", "inhibitor": "Hacac [acetylacetone (enol)]", "co-reactant": "H₂ [hydrogen]", "series": ["Selective deposition: each precursor, after Hacac [acetylacetone (enol)], on two surfaces. The first is bare TiN(100), and the second is amorphous SiO₂ with 4.1 OH per nm²", "Selective deposition: MoOCl₄ [tetrachlorooxomolybdenum], after each inhibitor, on two surfaces. The first is bare TiN(100), and the second is amorphous SiO₂ with 4.1 OH per nm²"], "method": "Plane-wave PAW DFT, on periodic slabs. Learned potentials quenched any glass and proposed the poses and paths, and r²SCAN+rVV10 refined the lowest, so it gives the structures, bond lengths and charges. The other functionals' energies are single points on those structures, with hybrids only where the slab has a gap. A lower pose or path may exist, and only a few sorts of first reaction were searched. On a layer those were up to three sorts at what is left of the surface, and one attack on the inhibitor.", "known_errors": "Such calculations failed our test of whether they predict a measured selectivity. A kinetic rule, which we fixed beforehand, turned their energies into a call of growth on one surface, on the other, or with no selectivity. It was right for 22 of 50 published cases (44%), where always saying “no selectivity” is right for 25. Of the 25 selective cases it got 6 and had 3 backwards, and it called 9 of the other 25 selective. Where all the functionals agreed it was right for 19 of 38. On 24 further cases it got 11, as does that same guess. This tests the slabs, the energies and that rule together, and says nothing of any one energy's accuracy. The simpler comparisons of rates that are given here weren't tested themselves, and neither they nor the methods' agreement should be read as a forecast of whether or where a film grows. Each surface is one small, ideal patch, which is taken to stay as it is. A rate is that of the most reactive site that was found, however scarce, so a face with few such sites can seem as reactive as one with many. Steps, grain boundaries, dirt, later reactions, the precursor's decomposition in the gas and the growth of nuclei are left out, so a ratio of first steps' rates isn't a film's selectivity. This method's transition states missed our check against measurements: r²SCAN+rVV10 put 18 of 19, mostly of small molecules on silicon and metals, lower against the gas than experiments do, and was off by 0.38 eV on average (76% of their mean size, or 3.7 decades in a rate at 250 °C), and rev-vdW-DF2 by 0.30 eV (59%). A second check judged r²SCAN+rVV10's mean errors by pass marks that we fixed beforehand. Its measurements are mostly of small molecules, and its desorptions mostly of weakly bound ones, near 200 K. The 55 free-energy barriers to desorption from metals were 22% off, mostly too high, which passes, but is no better than guessing one value for all (rev-vdW-DF2 was 30% off, mostly too low, and misses). Without Au and Ag r²SCAN+rVV10's error is 32%, which would miss. The 31 on bare oxides and graphite were 18% off, which passes (rev-vdW-DF2 was 29% off, and misses). The 20 prefactors of desorption were 1.5 decades off, mostly too high, which only just passes, but is no better than guessing one value for all. The 16 free-energy barriers to a first reaction on metals were 26% off, mostly too low, which misses (rev-vdW-DF2 was 26% off, mostly too low, and misses). The 14 free-energy barriers to a layer's decomposition on metals were 51% off, mostly too high, which misses, and is no better than guessing one value for all (rev-vdW-DF2 was 50% off, and misses). The worst was four times too high, in a perfect layer that left its fragments no free site, and 3 more layers gave no value. The 10 chances that a precursor reacts at a collision were 4.2 decades off, too high in 8, which misses, and is no better than guessing one value for all (rev-vdW-DF2 was 4.0 decades off, too high in 8, and misses). About half of those references are our estimates from the dose that saturates a face, whereas the calculation is for its best site. The 12 chances that H₂ or CH₄ reacts at a collision with a metal were 1.6 decades off, too high in 12, which passes (rev-vdW-DF2 was 1.0 decades off, too high in 10, and passes). The 43 full layers' densities were 27% off, which misses. On metals the outcome was right for 42 of 43 molecules that react on heating, and 18 of 27 that leave whole, which misses. Another 5 of its slowest cases hadn't ended. No rate was checked for a precursor of Mo, Ru or Hf, on a native oxide, or for any precursor on a layer. The SiO₂ slab isn't in its lowest form. The values here count from the slab as it was prepared, unless they say otherwise.", "definitions": "Energies are electronic ones, in eV, with no zero-point term. A binding energy, a top and a reaction energy count from the surface and the molecule apart, and are negative where they lie lower. A reaction's top is its highest saddle, or what stands in for one, and its products may lie higher still. Its barrier is that top above the whole molecule's bound state, as it's given. No barrier was searched between that state and the gas or a path's start, so the desorption barrier is taken as the binding's size. A reaction's values are those of the site where its path was followed, and its product may lie lower at another. A table of the fastest reaction's rates takes each method's own fastest at each temperature. But on a layer each reaction's way in from the gas was followed too, and gives the top where it's the harder step. A layer's loss counts from the intact layer, with any co-reactant apart. It's that of one of the better-held molecules, so a weaker one may go sooner, and the last ones later. A method that has no value for it is given r²SCAN+rVV10's in the fates. Those and the uptakes are a freshly dosed layer's, before any co-reactant. A star marks what is bound to the surface, and ·H a molecule or ligand that has taken up a hydrogen.", "rates": {"about": "Rates are by transition-state theory, from each named method's energies on r²SCAN+rVV10's structures, with a value for each temperature. The spread is the range of the methods' logarithms. rev-vdW-DF2 and optB88-vdW are close kin, so their agreement shows little. Gases are ideal, with their translation, rigid rotation, symmetry number and spin. Calculated vibrations are r²SCAN+rVV10's harmonic ones, of the whole molecule and of the surface's light atoms that it engages. A small imaginary one counts as real, and any under 50 cm⁻¹ is raised to that. Vibrations from the clean face are r²SCAN+rVV10's harmonic ones for the same sort of state without the inhibitor, so they leave out any entropy that crowding takes. Estimated vibrations come from a rule of ours, which turns a gas's rigid motions into soft vibrations and is fitted to calculated ones, so their prefactors are only typical ones. On 919 calculated states, most of them outside that fit, it misses the free energy's thermal part by 12% on average (about 13-fold in a rate at 280 °C), and by far more with bulky ligands, so it's shifted to match a like calculated state where there is one. Every site is taken to cover 0.2 nm², to match the calculated one, to ignore its neighbours and to trap each molecule that strikes it while it's empty. Desorption follows from that by detailed balance. “At once” marks a constant over kT/h, about 10¹³ s⁻¹, where this theory fails and no spread is given. A reaction's rate is how fast an unreacted site is converted for good, if that were its only reaction. A product can fall back until its by-product leaves, or until a further step uses it up, which is assumed to take a second. Only the time that a site spends unreacted is counted, so a rate can exceed that step's. A layer's group that leaves as a molecule counts as lost only once it's in the gas. An H atom that splits off an arriving molecule on a metal is assumed not to return. The rate includes the wait for a molecule, so it can't exceed the collisions, and methods that all reach that limit may still differ on the barrier. Tunnelling, other conformers and a weakly bound molecule's free gliding are left out, so the spread isn't the whole error. These are single steps on an ideal face, and not rates of growth.", "celsius": [250, 400, 550], "pressures_Pa": {"precursor": 10, "inhibitor": 100, "co-reactant": 100}}, "surfaces": {"TiN(100)": {"is": "bare TiN(100)", "work_function_eV": {"r²SCAN+rVV10": 2.79}}, "SiO₂": {"is": "amorphous SiO₂ with 4.1 OH per nm²", "note": "This is one patch of 1.5 nm² of one glass, whose sites differ from each other and from other patches'. It has strained small rings, and hollows about 5 Å deep.", "slab's_band_edges_from_the_vacuum_eV": {"r²SCAN+rVV10": {"highest_filled": -8.15, "lowest_empty": -1.93}, "HSE06-D3(BJ)": {"highest_filled": -9.09, "lowest_empty": -1.75}}}}, "precursor_on_the_clean_surfaces": {"TiN(100)": {"cell": "1.16 nm², 104 atoms before the gas, 3×3 k-points and 540 eV", "doubts": ["Some of these results are doubtful; see the notes after them."], "whole_molecule": {"held_by": "1 bond between its O and the face's Ti, 3 bonds between its Cl and the face's Ti and 1 bond between its Mo and the face's N", "shortest_distances_Å": {"its O to the face's Ti": 1.75, "its Cl to the face's Ti": 2.41, "its Mo to the face's N": 2.2}, "its_most_stretched_bond": "Mo–O, by 22%", "bader_charge_of_the_bound_molecule_e": -1.71, "binding_energy_eV": {"r²SCAN+rVV10": -6.12, "rev-vdW-DF2": -5.04, "optB88-vdW": -5.32, "spread": "1.08 eV (18%)"}, "vibrations": "calculated", "desorption": {"log10_prefactor_per_second_at_400_C": 18.3, "log10_rate_constant_per_second": {"r²SCAN+rVV10": [-39.4, -26.5, -18.4], "rev-vdW-DF2": [-29.1, -18.5, -11.8], "optB88-vdW": [-31.7, -20.5, -13.5], "spread": [10.3, 8.0, 6.6]}}}, "fastest_reaction_by_r²SCAN+rVV10_at_400_C": {"equation": "MoOCl₄ → MoOCl₃* + Cl*", "doubts": ["Some of these results are doubtful; see the notes after them."], "sort": "scission of its Mo–Cl bond", "lengths_at_its_top_Å": {"Mo–Cl, parting": 3.35}, "bader_charge_of_the_gas's_atoms_at_its_end_e": -2.06, "reaction_energy_eV": {"r²SCAN+rVV10": -6.42, "rev-vdW-DF2": -5.38, "optB88-vdW": -5.67, "spread": "1.04 eV (16%)"}, "vibrations": "calculated", "log10_prefactor_per_second_at_400_C": 12.6, "notes_on_the_results": {"doubts": ["By r²SCAN+rVV10 at 400 °C its product mostly falls back, so its rate rests on the assumed further step, and would be higher if that is quicker."]}}, "notes_on_the_results": {"doubts": ["The bound molecule has a bond far longer than in the gas (Mo–O, by 22%), so it's only loosely called whole."]}}, "SiO₂": {"whole_molecule": {"held_by": "1 bond between its Mo and the face's O and 1 hydrogen bond between its Cl and the face's H", "shortest_distances_Å": {"its Mo to the face's O": 2.42, "its Cl to the face's H": 2.36}, "its_most_stretched_bond": "Mo–Cl, by 4%", "bader_charge_of_the_bound_molecule_e": -0.02, "binding_energy_eV": {"r²SCAN+rVV10": -0.96, "rev-vdW-DF2": -0.78, "optB88-vdW": -0.95, "HSE06-D3(BJ)": -0.97, "ωB97M-V": -0.99, "spread": "0.21 eV (22%)"}, "vibrations": "calculated", "desorption": {"log10_prefactor_per_second_at_400_C": 17.2, "log10_rate_constant_per_second": {"r²SCAN+rVV10": [9.2, 11.0, 12.1], "rev-vdW-DF2": [10.9, 12.3, 13.2], "optB88-vdW": [9.3, 11.0, 12.1], "HSE06-D3(BJ)": [9.0, 10.9, 12.0], "ωB97M-V": [8.9, 10.7, 11.9], "spread": [2.0, 1.6, 1.3]}}}, "fastest_reaction_by_r²SCAN+rVV10_at_400_C": {"equation": "O–H* + MoOCl₄ → O–MoOCl₃* + HCl", "doubts": ["Some of these results are doubtful; see the notes after them."], "sort": "exchange of its Cl with the face's O–H", "lengths_at_its_top_Å": {"O–Mo, forming": 3.18}, "reaction_energy_with_the_by_product_in_the_gas_eV": {"r²SCAN+rVV10": 0.03, "rev-vdW-DF2": 0.08, "optB88-vdW": -0.03, "HSE06-D3(BJ)": -0.04, "ωB97M-V": -0.06, "spread": "0.14 eV"}, "the_same_with_the_product_settled_to_a_lower_form_which_the_rates_do_not_use_eV": {"r²SCAN+rVV10": -0.5, "rev-vdW-DF2": -0.35, "optB88-vdW": -0.5, "HSE06-D3(BJ)": -0.54, "ωB97M-V": -0.63, "spread": "0.28 eV (56%)"}, "desorption_barrier_of_the_by_product_eV": {"r²SCAN+rVV10": 0.5, "rev-vdW-DF2": 0.4, "optB88-vdW": 0.44, "HSE06-D3(BJ)": 0.42, "ωB97M-V": 0.36, "spread": "0.14 eV (28%)"}, "vibrations": "calculated", "log10_prefactor_per_second_at_400_C": 13.0, "notes_on_the_results": {"doubts": ["Its top is that of an earlier step, on the one way that DFT traced back from its path's start, and another way might be lower."]}}, "other_reactions": [{"equation": "O–H* + MoOCl₄ → O–MoCl₄(OH)*", "doubts": ["Some of these results are doubtful; see the notes after them."], "r²SCAN+rVV10": {"reaction_energy_eV": -0.13}, "notes_on_the_results": {"doubts": ["At 400 °C its product mostly falls back.", "Its product is only a shoulder just past the saddle, and no settled form of it was found."]}}]}}, "inhibitor_on_the_clean_surfaces": {"TiN(100)": {"cell": "1.16 nm², 104 atoms before the gas, 3×3 k-points and 540 eV", "whole_molecule": {"held_by": "2 bonds between its O and the face's Ti and 1 bond between its C and the face's Ti", "shortest_distances_Å": {"its O to the face's Ti": 1.99, "its C to the face's Ti": 2.27}, "its_most_stretched_bond": "C–O, by 14%", "bader_charge_of_the_bound_molecule_e": -1.17, "binding_energy_eV": {"r²SCAN+rVV10": -2.19, "rev-vdW-DF2": -1.7, "optB88-vdW": -1.95, "spread": "0.49 eV (22%)"}, "vibrations": "calculated", "desorption": {"log10_prefactor_per_second_at_400_C": 19.6, "log10_rate_constant_per_second": {"r²SCAN+rVV10": [-0.6, 4.0, 6.8], "rev-vdW-DF2": [4.1, 7.6, 9.7], "optB88-vdW": [1.8, 5.8, 8.3], "spread": [4.7, 3.6, 2.9]}}}, "fastest_reaction_by_r²SCAN+rVV10_at_400_C": {"equation": "Hacac → acac* + H*, by O–H scission, with the H going to the face's N", "doubts": ["Some of these results are doubtful; see the notes after them."], "sort": "scission of its O–H bond at the face's N", "lengths_at_its_top_Å": {"O–H, parting": 1.14, "H–N, forming": 1.37}, "bader_charge_of_the_gas's_atoms_at_its_end_e": -0.5, "vibrations": "calculated", "log10_prefactor_per_second_at_400_C": 14.4, "notes_on_the_results": {"doubts": ["By r²SCAN+rVV10 at 400 °C its H could return within a second, so its rate holds only if that H is carried off."]}}, "other_reactions": [{"equation": "Hacac → C₅H₇O₂* + H*, by C–H scission, with the H going to the face's N", "notes_on_the_results": {"doubts": ["At 400 °C its product mostly falls back."]}}]}, "SiO₂": {"whole_molecule": {"held_by": "1 hydrogen bond between its O and the face's H", "shortest_distances_Å": {"its O to the face's H": 1.67}, "bader_charge_of_the_bound_molecule_e": 0.05, "binding_energy_eV": {"r²SCAN+rVV10": -1.15, "rev-vdW-DF2": -1.07, "optB88-vdW": -1.32, "HSE06-D3(BJ)": -1.18, "ωB97M-V": -1.15, "spread": "0.25 eV (22%)"}, "vibrations": "calculated", "desorption": {"log10_prefactor_per_second_at_400_C": 17.9, "log10_rate_constant_per_second": {"r²SCAN+rVV10": [7.9, 10.2, 11.5], "rev-vdW-DF2": [8.7, 10.8, 12.1], "optB88-vdW": [6.3, 8.9, 10.5], "HSE06-D3(BJ)": [7.6, 9.9, 11.4], "ωB97M-V": [7.9, 10.2, 11.6], "spread": [2.4, 1.9, 1.6]}}}, "fastest_reaction_by_r²SCAN+rVV10_at_400_C": {"equation": "OH* + Hacac → acac* + H₂O", "doubts": ["Some of these results are doubtful; see the notes after them."], "sort": "condensation of its O–H with the face's O–H group", "lengths_at_its_top_Å": {"O–H, parting": 1.37, "Si–O, parting": 1.82, "H–O, forming": 1.07, "Si–O, forming": 1.77}, "desorption_barrier_of_the_by_product_eV": {"r²SCAN+rVV10": 0.53, "rev-vdW-DF2": 0.36, "optB88-vdW": 0.45, "HSE06-D3(BJ)": 0.33, "ωB97M-V": 0.49, "spread": "0.20 eV (38%)"}, "vibrations": "calculated", "log10_prefactor_per_second_at_400_C": 11.8, "notes_on_the_results": {"doubts": ["A stretch of its way has no located saddle, and a higher one may lie there."]}}, "other_reactions": [{"equation": "Hacac → acac* + H*, by O–H scission, opening one of the face's Si–O bonds", "notes_on_the_results": {"doubts": ["At 400 °C its product mostly falls back."]}}]}}, "inhibitor_layers": {"TiN(100)": {"form": "a layer of C₅H₇O₂ from Hacac, held by O–Ti bonds (Hacac → C₅H₇O₂* + ½ H₂)", "doubts": ["Some of these results are doubtful; see the notes after them."], "molecules_in_the_cell": 6, "molecules_per_nm2": 3.4, "height_Å": 5.0, "bonds_to_the_face": {"O–Ti": {"for_each_molecule": 2.0, "mean_Å": 1.98}}, "share_of_the_face_hidden_from_above": 0.95, "widest_opening_from_above_Å": 0.7, "widest_opening_with_one_missing_Å": 2.2, "energy_of_adding_the_first_eV": {"r²SCAN+rVV10": -2.22, "rev-vdW-DF2": -1.87, "optB88-vdW": -2.12, "spread": "0.35 eV (16%)"}, "loss_by_H₂": {"equation": "C₅H₇O₂* + H₂ → Hacac + H*", "reaction_energy_with_the_by_product_in_the_gas_eV": {"r²SCAN+rVV10": 2.23, "rev-vdW-DF2": 1.91, "optB88-vdW": 2.25, "spread": "0.34 eV (15%)"}, "vibrations": "calculated", "log10_rate_per_molecule_per_second": {"r²SCAN+rVV10": [-11.6, -6.8, -4.0], "rev-vdW-DF2": [-9.2, -6.4, -4.7], "optB88-vdW": [-11.8, -7.1, -4.7], "spread": [2.6, 0.7, 0.7]}}, "notes_on_the_results": {"doubts": ["The program warned of the cell with 3 molecules (density in vacuum).", "The program warned of the cell with 4 molecules (density in vacuum).", "The program warned of the cell with 5 molecules (density in vacuum).", "The program warned of the cell with 7 molecules (density in vacuum).", "The program warned of the layer with a hole (density in vacuum)."]}}, "SiO₂": {"doubts": ["Some of these results are doubtful; see the notes after them."], "molecules_in_the_cell": 1, "molecules_per_nm2": 0.7, "height_Å": 4.3, "bonds_to_the_face": {"O–Si": {"for_each_molecule": 2.0, "mean_Å": 1.82}}, "hydrogen_bonds": {"the face's O–H to its O": {"for_each_molecule": 1.0, "mean_Å": 1.97}}, "share_of_the_face_hidden_from_above": 0.24, "widest_opening_from_above_Å": 8.0, "face's_protons_left_in_the_cell": {"O–H": 7}, "energy_of_adding_the_first_eV": {"r²SCAN+rVV10": -1.19, "rev-vdW-DF2": -1.0, "optB88-vdW": -1.19, "HSE06-D3(BJ)": -1.16, "ωB97M-V": -1.25, "spread": "0.25 eV (21%)"}, "notes_on_the_results": {"doubts": ["By r²SCAN+rVV10 this form wouldn't be taken up in 100 s at 100 Pa and then stay for a second, between 100 and 300 °C, so the layer may not form.", "The layer that we call full hides 24% of the face, not counting the face's own groups, and has an opening 8.0 Å wide. One more molecule can be added, and only our criterion on its energy stops the layer there."]}}}, "precursor_on_a_full_layer": {"TiN(100)": {"cell": "1.78 nm², with 244 atoms in the slab and its layer, 2×2 k-points and a cutoff of 540 eV", "doubts": ["Some of these results are doubtful; see the notes after them."], "whole_molecule": {"held_by": "the charge that it has traded with the surface, with no bond or hydrogen bond, going by distances", "shortest_distances_Å": {"its Mo to an inhibitor's H": 2.98}, "height_of_its_Mo_above_the_undisturbed_layer's_highest_heavy_atom_Å": 3.1, "bader_charge_of_the_bound_molecule_e": -0.9, "binding_energy_eV": {"r²SCAN+rVV10": -2.74, "rev-vdW-DF2": -2.22, "optB88-vdW": -2.48, "spread": "0.52 eV (19%)"}, "vibrations": "estimated", "desorption": {"log10_prefactor_per_second_at_400_C": 16.6, "log10_rate_constant_per_second": {"r²SCAN+rVV10": [-8.4, -2.8, 0.7], "rev-vdW-DF2": [-3.4, 1.1, 3.9], "optB88-vdW": [-6.0, -0.9, 2.3], "spread": [5.0, 3.9, 3.2]}}}, "fastest_reaction_by_r²SCAN+rVV10_at_400_C": {"equation": "MoOCl₄ → MoOCl₃* + Cl*", "doubts": ["Some of these results are doubtful; see the notes after them."], "sort": "scission of its Mo–Cl bond", "lengths_at_its_top_Å": {"Mo–Cl, parting": 3.2}, "vibrations": "from the clean face and estimated", "log10_prefactor_per_second_at_400_C": 10.9, "notes_on_the_results": {"doubts": ["By r²SCAN+rVV10 at 400 °C its product mostly falls back, so its rate rests on the assumed further step, and would be higher if that is quicker.", "Its product has a MoOCl₃ with no bond to the face or the layer. Whether that would stay wasn't calculated."]}}, "note_on_the_rates": "They take the molecule to wait as the bound ion, whose coverage isn't known. An empty site's rate, which is an upper limit, has a log10 of 1.9 at 400 °C in r²SCAN+rVV10.", "notes_on_the_results": {"doubts": ["The bound precursor is partly or wholly an ion, with no bond to the face or the layer. Such ions repel, so this binding holds only for about one to a cell, and doesn't show that they would fill the sites. No hybrid checked that transfer of charge, which semilocal functionals tend to overstate."]}}, "SiO₂": "It wasn't calculated, since this layer isn't shown to stay at any of these temperatures, by any of the methods."}, "precursor_on_a_layer_with_one_molecule_missing": {"TiN(100)": {"cell": "1.78 nm², with 230 atoms in the slab and its layer, 2×2 k-points and a cutoff of 540 eV", "not_searched": ["No further reaction was searched, since in the learned potential the precursor reacts freely with the face itself."], "whole_molecule": {"held_by": "bonding of its Cl to the face's Ti", "shortest_distances_Å": {"its Cl to the face's Ti": 2.49}, "height_of_its_Mo_above_the_undisturbed_layer's_highest_heavy_atom_Å": -0.7, "bader_charge_of_the_bound_molecule_e": -1.3, "binding_energy_eV": {"r²SCAN+rVV10": -3.23, "rev-vdW-DF2": -2.46, "optB88-vdW": -2.85, "spread": "0.77 eV (24%)"}, "vibrations": "estimated", "desorption": {"log10_prefactor_per_second_at_400_C": 18.9, "log10_rate_constant_per_second": {"r²SCAN+rVV10": [-11.4, -4.7, -0.4], "rev-vdW-DF2": [-4.0, 1.1, 4.3], "optB88-vdW": [-7.8, -1.9, 1.9], "spread": [7.4, 5.8, 4.7]}}}}, "SiO₂": "It wasn't calculated, since this layer isn't shown to stay at any of these temperatures, by any of the methods."}, "comparison": {"about": "These are calculated steps on ideal slabs, and no forecast of whether or where a film grows, even where the methods agree. A rule that we built on such steps called 22 of 50 published cases of selective deposition rightly (44%), where always saying “no selectivity” gets 25. What follows comes from the same states as the rates above. The precursor's uptake is how often an empty site gains it for at least a second. Where the bound molecule stays that long, every collision is assumed to count, less any that a calculated saddle before that state turns back. Otherwise it's the collisions times the chance of its likeliest reaction that leaves its central atom there. It has a range where a product can fall back or carry that atom off, or where the whole molecule, if it ignored its neighbours, would fill most sites but leaves within a second, as the further step that uses that state up takes a second or no time. Where r²SCAN+rVV10 has a by-product leave within that second, its calculated exit is the further step, and gives no range. By our own criterion the inhibitor stays where a lone molecule takes the layer's form within 100 s at 100 Pa, and then can't return to the gas within a second. A form that loses an H to a metal, or an acidic one to a bare metallic nitride's N or a metal's adsorbed O (whose hop to the metal is assumed), stays instead unless it's over 0.2 eV uphill in free energy, with that H adsorbed or gone as H₂ at 0.1 Pa, and always where we lack the H's energy. The layer is then taken to be complete, unless heat removes one of its molecules, or takes one over the top of a scission on a metal (other than a β hydrogen's), within a second, which may only thin it, and the precursor then has no rate. Nor has it where a form that wouldn't last crosses such a top, or loses one of two fragments other than H, sooner than it returns to the gas. Otherwise, where no form stays the surface is taken to be clean, though a few molecules may still break there, and where only another form does, whose layer wasn't calculated, the precursor has no rate. A layer is full by our own cut-off on what a further molecule gains, and a missing molecule's site is as it was before the inhibitor came. Further bonds, cross-links and reactions of a molecule's leftover ligands are left out, and only a few sorts of loss were searched. A form that has given off a by-product is assumed not to return, though on a hydroxylated oxide it might, by taking a neighbouring OH's proton.", "the_inhibitor's_fate": {"TiN(100)": {"note": "These leave out its decomposition, which has no calculated rate.", "r²SCAN+rVV10": ["stays unless it decomposes", "stays unless it decomposes", "stays unless it decomposes"], "rev-vdW-DF2": ["stays unless it decomposes", "stays unless it decomposes", "stays unless it decomposes"], "optB88-vdW": ["stays unless it decomposes", "stays unless it decomposes", "stays unless it decomposes"]}, "SiO₂": {"r²SCAN+rVV10": ["doesn't stay", "doesn't stay", "doesn't stay"], "rev-vdW-DF2": ["doesn't stay", "doesn't stay", "doesn't stay"], "optB88-vdW": ["doesn't stay", "doesn't stay", "doesn't stay"], "HSE06-D3(BJ)": ["doesn't stay", "doesn't stay", "doesn't stay"], "ωB97M-V": ["reacts too slowly to stay", "doesn't stay", "doesn't stay"]}}, "log10_of_the_precursor's_uptake_on_TiN(100)_over_that_on_SiO₂": {"without the inhibitor": {"r²SCAN+rVV10": [2.7, 3.1, 3.3], "rev-vdW-DF2": [3.6, 3.8, 3.8], "optB88-vdW": [2.4, 2.8, 3.0], "spread": [1.2, 1.0, 0.8]}}, "at_400_C": {"the inhibitor": "By r²SCAN+rVV10, on TiN(100) the inhibitor stays unless it decomposes, and on SiO₂ it doesn't stay. On TiN(100) the layer's form lasts only if the H that it loses is carried off. On TiN(100) no rate is given for the layer's loss by heat. On SiO₂ the inhibitor would react in about 10^3.0 s, so a longer dose or a slightly lower barrier would leave some of it.", "without the inhibitor": "By r²SCAN+rVV10, on TiN(100) the precursor binds by 6.1 eV and stays, and is assumed to be taken up at every collision, which is an upper limit, as any barrier on its way in is left out. On TiN(100) its bound state already has a bond far longer than in the gas, and so is partly reacted. On SiO₂ the precursor is taken up by reacting (O–H* + MoOCl₄ → O–MoOCl₃* + HCl), at about 10^1 s⁻¹. On SiO₂ that reaction may have an easier way than the one that is given, so the rate may be too low. Its calculated uptake is at least tenfold faster on TiN(100) by all 3 methods. It's over 1 s⁻¹ on both by all 3 methods."}}, "run_times": {"about": "Measured hours of all the calculations that this pair draws on, most of which other records share. A card is a GPU.", "programs": ["dft", "dft", "PET-MAD-S 1.6.0", "simple-dftd3 1.7"], "r²SCAN+rVV10": {"core_hours": 1667.39}, "rev-vdW-DF2": {"core_hours": 129.14}, "optB88-vdW": {"core_hours": 151.45}, "HSE06-D3(BJ)": {"core_hours": 1.21, "card_hours": 0.1}, "ωB97M-V": {"core_hours": 4.08, "card_hours": 0.21}, "searches, and other runs": {"core_hours": 558.72, "card_hours": 0.27}}}